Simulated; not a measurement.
{"formula": "Li3(NH3)12AsSe4", "space_group": "I-43m", "property": "electric field gradients and quadrupole couplings", "method": {"name": "r²SCAN+rVV10", "program": "dft", "known_error": "In our tests on 74 crystals, 83 quadrupole couplings of various elements lay typically 10% from the measured ones, and within 25% four times in five, though small ones can be far off."}, "notes": ["The gradients are for atoms at rest. Vzz is the tensor's principal value of largest size. A coupling is the size of eQVzz/h, for the isotope's tabulated quadrupole moment Q (Stone, IAEA, INDC(NDS)-0833, 2021). A site's number counts its element's sites in the structure's order.", "Our tests had no ²H, and no ¹⁴N in a molecule. Where water or a CH₃, NH₃ or NH₄ group turns, a measured coupling is an average, and can be far smaller.", "The remaining notes are on the crystal's structure and ground state.", "In a crystal of molecules, the gap in r²SCAN+rVV10 was typically 35 to 45% narrower than by G₀W₀ in our tests."], "values": {"sites": {"Li": {"Vzz_1e21_V_per_m2": 0.114, "asymmetry": 0.0, "isotope": "7Li", "quadrupole_coupling_size_MHz": 0.11, "highest_NQR_line_MHz": 0.055}, "As": {"Vzz_1e21_V_per_m2": 0.0}, "N": {"Vzz_1e21_V_per_m2": -7.24, "asymmetry": 0.13, "Vzz_axis": "at 67° to the line to its nearest atom, an H", "isotope": "14N", "quadrupole_coupling_size_MHz": 3.58, "highest_NQR_line_MHz": 2.8}, "H1": {"Vzz_1e21_V_per_m2": 3.38, "asymmetry": 0.08, "isotope": "2H", "quadrupole_coupling_size_MHz": 0.234, "highest_NQR_line_MHz": 0.18}, "H2": {"Vzz_1e21_V_per_m2": 3.66, "asymmetry": 0.1, "isotope": "2H", "quadrupole_coupling_size_MHz": 0.253, "highest_NQR_line_MHz": 0.196}, "Se": {"Vzz_1e21_V_per_m2": 51.4, "asymmetry": 0.0}}}, "structure": {"cell": {"a": 10.242}, "sites": [["Li", "6b", 0, 0.5, 0.5], ["As", "2a", 0, 0, 0], ["N", "24g", 0.1203, 0.1203, 0.3867], ["H", "24g", 0.0918, 0.0918, 0.2954], ["H", "48h", 0.1081, 0.2188, 0.3892], ["Se", "8c", 0.3692, 0.3692, 0.3692]], "relaxed_in": "r²SCAN+rVV10", "starting_structure": "a calculated one from the Materials Project"}, "ground_state": {"method": "r²SCAN+rVV10", "program": "dft", "energy_above_hull_meV_per_atom": 0, "magnetic_order": "none"}, "notes_on_the_results": {"notes": ["Among the atoms of N, Vzz lies along 12 different directions.", "By Löwdin's projections, N's p orbital along the axis of Vzz holds 1.77 electrons, and the two across it 1.32 each on average. These counts move charge from anions to cations, so they compare only between sites with like neighbours, and to about 0.03 electron. In our tests such counts followed large changes of a gradient, but not always those of about 10%."]}, "run_times": {"this_property": ["r²SCAN+rVV10 single point with electric field gradients (56 atoms, 5×5×5 k-mesh): 11 s on 16 vCPUs (AMD EPYC).", "r²SCAN+rVV10 single point (56 atoms, 5×5×5 k-mesh): 23 s on 16 vCPUs (AMD EPYC).", "Together these used 9.1 vCPU-minutes."]}}